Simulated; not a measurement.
{"formula": "C8H10Br2MnN4O2", "space_group": "C2/c", "property": "orbital make-up of the electronic states", "method": {"name": "r²SCAN+rVV10, with Löwdin's projections of the states", "program": "our DFT code", "known_error": "In our tests on 61 crystals, our DFT code and VASP agreed within 0.05 eV on a centre and 1 point on a share nine times in ten, but another choice of orbitals often changes a share by 10 to 60% of itself, and typically moves a centre by 0.1 eV, or by 0.3 for an early metal's d and 0.7 for a metal's p."}, "notes": ["Our DFT code projects the states on free atoms' orbitals, made orthogonal by Löwdin's method, and our own script averages over energy, so counts and shares are approximate.", "A shell's centre is the mean energy of the middle 80% of its filled states, over all its element's atoms, and its marks are the means around their 10% and 90% points. Its count includes its share of the bonds, so a formally empty shell has one too.", "What a shell has below the lowest energy that is counted, as in the 2s bands of N, O and F, is left out, so its count can be short.", "Energies are from the valence-band top, and states are counted down to −12 eV. A shell may have gaps between its marks, so its centre is a mean and needn't be a level. Weight in a distant band can pull a mark far out, and the centre too.", "The shares of the highest filled and the lowest empty state are means over any states that are degenerate with them. Those within 0.3 eV can differ, since a flatter band nearby can outweigh that state.", "The rest of the states lies in shells that aren't named, such as most elements' outer s, or in no orbital, as between the atoms. Most metals' empty p shells aren't projected on, so their neighbours' counts and shares take in part of that weight.", "These states are calculated without spin–orbit coupling, which would split Br 4p.", "The remaining notes are on the crystal's structure and ground state.", "Without a U, the gap in r²SCAN+rVV10 of a compound with moments on an open d shell can be several times too narrow.", "r²SCAN+rVV10 can choose the wrong magnetic order, or give one to a crystal that really has none."], "structure": {"cell": {"a": 17.732, "b": 8.111, "c": 10.029, "beta": 123.63}, "sites": [["Mn", "4e", 0, 0.2083, 0.25], ["C", "8f", 0.044, 0.0356, 0.0242], ["C", "8f", 0.1607, 0.209, 0.1869], ["C", "8f", 0.1618, 0.0445, 0.9936], ["C", "8f", 0.2051, 0.1594, 0.1155], ["O", "8f", 0.0779, 0.2575, 0.7104], ["N", "8f", 0.0807, 0.0167, 0.4469], ["N", "8f", 0.0805, 0.146, 0.143], ["H", "8f", 0.0742, 0.3382, 0.7781], ["H", "8f", 0.0806, 0.3246, 0.6327], ["H", "8f", 0.1892, 0.2994, 0.2826], ["H", "8f", 0.1924, -0.0006, 0.9324], ["H", "8f", 0.2286, 0.2924, 0.8453], ["Br", "8f", 0.1172, 0.4244, 0.4526]], "relaxed_in": "r²SCAN+rVV10", "starting_structure": "a measured one from the Crystallography Open Database"}, "values": {"filled_shells": {"Mn 3d": {"electrons_per_atom": 5.2, "centre_eV": -1.96, "lower_mark_eV": -4.0, "upper_mark_eV": -0.1}, "C 2p": {"electrons_per_atom": 2.3, "centre_eV": -6.23, "lower_mark_eV": -9.3, "upper_mark_eV": -2.9}, "O 2p": {"electrons_per_atom": 5.0, "centre_eV": -4.55, "lower_mark_eV": -8.2, "upper_mark_eV": -2.1}, "N 2p": {"electrons_per_atom": 3.2, "centre_eV": -5.23, "lower_mark_eV": -8.7, "upper_mark_eV": -2.7}, "H 1s": {"electrons_per_atom": 0.5, "centre_eV": -7.02, "lower_mark_eV": -9.0, "upper_mark_eV": -4.2}, "Br 4p": {"electrons_per_atom": 5.6, "centre_eV": -1.96, "lower_mark_eV": -3.2, "upper_mark_eV": -1.2}}, "shares_within_0.3_eV_of_the_valence_band_top_percent": {"Mn 3d": 53, "Br 4p": 20, "N 2p": 17, "C 2p": 3, "H 1s": 1, "the rest": 6}, "shares_within_0.3_eV_of_the_conduction_band_bottom_percent": {"C 2p": 61, "N 2p": 30, "Mn 3d": 3, "Br 4p": 1, "O 2p": 1, "the rest": 4}, "shares_of_the_highest_filled_state_percent": {"Mn 3d": 48, "Br 4p": 33, "N 2p": 11, "C 2p": 3, "H 1s": 1, "the rest": 5}, "shares_of_the_lowest_empty_state_percent": {"C 2p": 60, "N 2p": 28, "Mn 3d": 5, "Br 4p": 1, "O 2p": 1, "the rest": 4}}, "ground_state": {"method": "r²SCAN+rVV10", "program": "our DFT code", "energy_above_hull_meV_per_atom": 198, "magnetic_order": "antiferromagnetic"}, "run_times": {"this_property": ["Our DFT code, r²SCAN+rVV10 single point with density of states (54 atoms, 4×4×4 k-mesh, 9×9×9 k-mesh for the density of states, spin-polarised): 11 min on 16 vCPUs (AMD EPYC)."]}}